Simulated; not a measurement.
{"material": "amorphous SiO₂/largely crystalline HfO₂ with an oxide layer of 50% Ce and 50% Ge", "family": "dipole layers between amorphous silica and largely crystalline hafnia", "design": {"dopant": "Ge", "codopant": "Ce", "share": 50}, "added_cations_1e14_per_cm2": {"Ce": 3.63, "Ge": 3.63}, "method": "Learned potentials made this structure. NEP89 quenched the two films, and PET-MAD relaxed them, and then, with every mass set to 25 u, melted the middle of the stack at 5000 K, held it at 3200 K for 4.5 ps, cooled it to 1400 K in 9 ps and then to 100 K, and relaxed it. r²SCAN at 500 eV (PAW, Γ point, dipole correction) then relaxed it for up to 12 steps, towards 0.12 eV/Å. Atoms tagged 0 stayed where the potentials put them, and those tagged 2 moved as one body. The undoped stacks' and crystalline oxides' values were calculated beforehand in the DFT code, with the same PAW files. A threshold shift is the vacuum step of a blank, which is the same stack with a layer of HfO₂, less this stack's.", "check_against_measurements": "This method missed its check: for six elements, differences between mean shifts were 0.32 V off, where 0.25 was allowed and predicting no change gives 0.44. That supports a large change's direction, and not its size. The other quantities are unchecked. No measured shift was compared for Ce. No measured shift was compared for Ge.", "limits": "There is no silicon channel, gate metal or fixed charge, and the layer was put at the interface by hand. The potentials have no explicit long-range electrostatics. PET-MAD's energies favour large dipoles more than r²SCAN's do, so it probably exaggerates differences between layers. The slab's free faces can set its gap. The melt's height is fixed by an assumed volume for each oxide, which the added thickness mostly repeats.", "note": "This is one small glass. Its step scatters from glass to glass by 0.6 to 1.2 V, depending on the layer, so only the mean of many is a prediction. A state's shares are as the DFT code divides it among the atoms, and another division would give other shares.", "zero_of_the_shifts": "The blank only adds HfO₂ to HfO₂, which should shift nothing, yet its vacuum step lies 0.26 ± 0.05 V from that of the stack with no layer, for an unknown cause. So the zero of these shifts is unsure by about that much, and those from the blank were mostly more negative than the measured ones.", "threshold_shift_of_all_cells_V": {"mean": -0.392, "standard_error": 0.061, "cells": 122, "mean_from_the_stack_with_no_layer": -0.126}, "r2SCAN": {"vacuum_step_hafnia_less_silica_eV": -0.578, "slab_gap_eV": 0.866, "highest_filled_state_shares": {"Si": 0.0, "O": 0.95, "Hf": 0.05, "Ge": 0.0, "Ce": 0.0}, "lowest_empty_state_shares": {"Si": 0.0, "O": 0.03, "Hf": 0.0, "Ge": 0.0, "Ce": 0.97}, "threshold_shift_V": -0.689, "largest_force_left_eV_per_angstrom": 0.196, "dopants": {"Ce": {"effective_coordination_number": 3.95, "oxygen_bond_angstrom": 2.173, "share_of_its_oxygens_on_Si": 0.35, "share_of_its_oxygens_on_Hf": 0.35}, "Ge": {"effective_coordination_number": 4.28, "oxygen_bond_angstrom": 1.787, "share_of_its_oxygens_on_Si": 0.06, "share_of_its_oxygens_on_Hf": 0.56}}, "Si_O_Si_bridges": 44, "oxygens_on_one_Si": 8, "O_O_bonds": 0}, "structure_from_the_learned_potentials": {"cell_angstrom": [10.5, 10.5, 29.0], "elements": "Si O Si O O O O O O Si O O Si O O O Si O O O Si O O O Si O O O O O Si O Si Si Si Si Si Si O O O O O Si Si O O O Si O O Si O Si Si O O Si O Si O O O O Si O O O O O Si O O O O Hf O O O O Hf O O Hf O Hf Hf O O O O O Hf O Hf O Hf O Hf Hf Hf O Hf O Hf O Hf O Hf O O Hf O O Hf O Hf O O O O O O Hf Hf Hf Hf O O O O Hf O O O O O O O O O Hf O O O O Ge O O Ce Ce O O Ce O Ge O Ge O O O O Ge O Ce O O O", "tags": "110101100111101110000000111110101111000111001001001010011001101110010001122221121222121211112112111212122211222112112211121112211222222211112212111111111111111111111111", "positions_angstrom": [[8.504, 1.103, 11.364], [9.64, 0.163, 10.68], [9.562, 9.841, 6.313], [10.409, 8.496, 11.888], [8.583, 8.67, 5.705], [7.889, 1.973, 10.094], [2.765, 1.607, 14.169], [3.155, 3.699, 7.868], [9.185, 4.072, 5.608], [3.265, 5.622, 11.265], [3.059, 0.572, 9.475], [1.233, 7.731, 13.96], [7.883, 7.584, 9.469], [2.905, 9.26, 7.601], [3.73, 8.585, 9.962], [5.765, 3.351, 9.798], [2.661, 9.52, 9.146], [1.441, 1.63, 7.304], [7.373, 2.01, 5.788], [2.531, 6.176, 7.318], [7.741, 3.559, 6.239], [5.068, 5.57, 7.598], [2.299, 7.861, 5.377], [6.284, 1.317, 8.059], [3.854, 0.709, 10.849], [1.47, 2.933, 9.647], [7.023, 8.676, 10.317], [4.604, 4.817, 11.699], [0.875, 10.377, 13.503], [8.574, 0.166, 7.33], [6.359, 9.647, 11.343], [7.752, 3.458, 7.895], [3.837, 8.55, 11.588], [6.903, 2.528, 8.946], [5.127, 3.341, 11.308], [1.205, 1.492, 13.679], [7.122, 0.737, 6.803], [2.515, 6.272, 5.7], [0.587, 4.054, 7.323], [3.253, 10.097, 11.949], [5.41, 0.304, 10.675], [3.369, 5.729, 9.664], [2.121, 0.061, 5.4], [1.067, 1.28, 5.735], [0.268, 8.882, 13.406], [4.037, 5.784, 5.223], [10.129, 0.573, 5.4], [1.191, 9.282, 9.71], [3.575, 5.255, 8.152], [0.416, 9.106, 6.825], [3.882, 2.235, 11.41], [7.108, 8.424, 6.404], [8.885, 2.259, 12.375], [5.492, 5.781, 6.037], [1.964, 9.177, 6.274], [7.814, 6.13, 10.157], [5.332, 8.721, 12.238], [1.657, 3.068, 8.04], [7.347, 8.009, 7.963], [1.062, 3.479, 11.131], [9.4, 8.201, 9.491], [6.373, 9.893, 6.244], [3.248, 7.095, 11.986], [2.011, 4.706, 11.659], [10.251, 9.177, 10.428], [0.985, 2.749, 5.026], [1.237, 5.369, 5.152], [7.444, 0.064, 12.118], [6.233, 7.219, 5.771], [6.572, 4.59, 5.711], [0.334, 4.105, 5.723], [9.38, 9.0, 14.335], [0.845, 4.849, 15.539], [2.419, 8.232, 22.154], [0.656, 3.298, 23.969], [4.168, 7.118, 22.441], [5.913, 5.711, 21.955], [0.446, 1.63, 20.207], [8.35, 3.944, 16.084], [7.672, 0.491, 23.906], [5.957, 0.423, 19.81], [4.164, 3.302, 23.967], [0.662, 0.489, 23.912], [4.161, 1.867, 22.442], [7.838, 0.762, 16.012], [0.668, 7.115, 22.447], [9.468, 5.527, 19.842], [7.659, 3.301, 23.965], [5.882, 4.339, 18.042], [7.576, 6.924, 20.252], [4.606, 9.509, 20.046], [10.129, 4.168, 10.871], [9.41, 4.451, 23.542], [7.703, 4.463, 19.707], [5.936, 5.606, 19.735], [2.406, 0.454, 21.957], [4.427, 2.953, 18.566], [2.302, 6.722, 18.285], [7.818, 3.389, 17.921], [2.409, 4.45, 23.542], [9.217, 0.553, 19.861], [5.911, 2.982, 22.147], [0.596, 8.091, 18.564], [4.16, 5.742, 23.908], [0.657, 1.864, 22.44], [4.174, 8.55, 23.969], [7.674, 8.274, 18.6], [0.658, 6.921, 20.302], [5.912, 4.452, 23.536], [7.667, 8.551, 23.967], [5.918, 8.234, 22.146], [3.935, 8.204, 18.865], [6.164, 9.848, 17.874], [9.41, 5.711, 21.961], [2.44, 5.359, 19.852], [3.946, 1.164, 17.586], [9.42, 9.703, 23.538], [9.421, 8.232, 22.154], [4.514, 1.839, 20.202], [0.826, 8.334, 16.616], [6.14, 2.922, 12.471], [0.672, 8.547, 23.974], [5.759, 7.22, 18.276], [1.583, 6.768, 15.625], [0.64, 2.844, 18.649], [7.663, 1.867, 22.436], [5.92, 9.7, 23.537], [9.331, 6.982, 18.42], [2.491, 3.646, 18.364], [5.915, 0.458, 21.955], [7.658, 5.743, 23.914], [7.667, 7.118, 22.441], [4.164, 0.491, 23.91], [2.409, 2.979, 22.157], [9.416, 0.457, 21.951], [2.404, 5.706, 21.959], [7.635, 9.662, 20.035], [0.12, 1.881, 14.829], [9.274, 1.763, 18.11], [4.08, 6.822, 20.315], [0.662, 5.74, 23.919], [2.419, 9.7, 23.542], [7.657, 1.701, 20.335], [9.41, 2.985, 22.149], [3.594, 6.823, 15.43], [9.581, 6.533, 15.525], [8.389, 7.702, 15.082], [2.107, 9.458, 18.989], [1.233, 1.01, 17.347], [9.801, 0.366, 16.189], [8.274, 4.303, 11.702], [5.464, 10.155, 15.216], [6.881, 7.232, 14.373], [4.862, 1.481, 13.936], [1.115, 2.295, 12.248], [6.139, 0.684, 16.639], [5.544, 2.182, 15.675], [9.611, 4.764, 15.197], [3.565, 9.106, 16.967], [4.257, 4.426, 20.01], [7.743, 8.407, 16.539], [6.353, 1.824, 18.108], [2.653, 0.016, 17.63], [9.727, 4.231, 18.235], [5.285, 7.981, 15.72], [9.636, 9.573, 18.476], [0.715, 4.338, 20.14], [9.077, 4.811, 13.519]]}, "structure_after_r2SCAN": {"cell_angstrom": [10.5, 10.5, 29.0], "elements": "Si O Si O O O O O O Si O O Si O O O Si O O O Si O O O Si O O O O O Si O Si Si Si Si Si Si O O O O O Si Si O O O Si O O Si O Si Si O O Si O Si O O O O Si O O O O O Si O O O O Hf O O O O Hf O O Hf O Hf Hf O O O O O Hf O Hf O Hf O Hf Hf Hf O Hf O Hf O Hf O Hf O O Hf O O Hf O Hf O O O O O O Hf Hf Hf Hf O O O O Hf O O O O O O O O O Hf O O O O Ge O O Ce Ce O O Ce O Ge O Ge O O O O Ge O Ce O O O", "tags": "110101100111101110000000111110101111000111001001001010011001101110010001122221121222121211112112111212122211222112112211121112211222222211112212111111111111111111111111", "positions_angstrom": [[8.566, 1.275, 11.35], [9.741, 0.377, 10.67], [9.562, 9.841, 6.313], [10.538, 8.753, 11.937], [8.583, 8.67, 5.705], [7.864, 2.042, 10.085], [2.796, 2.076, 14.155], [3.155, 3.699, 7.868], [9.185, 4.072, 5.608], [3.283, 5.789, 11.229], [3.142, 0.681, 9.462], [1.382, 8.225, 14.088], [7.888, 7.754, 9.499], [2.905, 9.26, 7.601], [3.803, 8.71, 9.957], [5.721, 3.42, 9.701], [2.72, 9.627, 9.136], [1.441, 1.63, 7.304], [7.373, 2.01, 5.788], [2.531, 6.176, 7.318], [7.741, 3.559, 6.239], [5.068, 5.57, 7.598], [2.299, 7.861, 5.377], [6.284, 1.317, 8.059], [3.894, 0.843, 10.868], [1.448, 3.036, 9.642], [6.992, 8.879, 10.257], [4.59, 4.937, 11.682], [1.066, 10.777, 13.366], [8.574, 0.166, 7.33], [6.416, 9.827, 11.359], [7.752, 3.458, 7.895], [3.908, 8.695, 11.583], [6.887, 2.55, 8.932], [5.147, 3.493, 11.216], [1.259, 1.865, 13.626], [7.122, 0.737, 6.803], [2.515, 6.272, 5.7], [0.587, 4.054, 7.323], [3.296, 10.217, 11.932], [5.464, 0.494, 10.729], [3.419, 5.819, 9.635], [2.121, 0.061, 5.4], [1.067, 1.28, 5.735], [0.418, 9.306, 13.413], [4.037, 5.784, 5.223], [10.129, 0.573, 5.4], [1.237, 9.418, 9.688], [3.575, 5.255, 8.152], [0.416, 9.106, 6.825], [3.92, 2.382, 11.42], [7.108, 8.424, 6.404], [8.911, 2.48, 12.33], [5.492, 5.781, 6.037], [1.964, 9.177, 6.274], [7.802, 6.328, 10.248], [5.399, 8.879, 12.25], [1.657, 3.068, 8.04], [7.347, 8.009, 7.963], [1.034, 3.729, 11.054], [9.4, 8.384, 9.575], [6.373, 9.893, 6.244], [3.31, 7.242, 11.972], [1.978, 4.948, 11.59], [10.317, 9.368, 10.454], [0.985, 2.749, 5.026], [1.237, 5.369, 5.152], [7.555, 0.194, 12.104], [6.233, 7.219, 5.771], [6.572, 4.59, 5.711], [0.334, 4.105, 5.723], [9.519, 9.603, 14.266], [0.954, 5.514, 15.712], [2.677, 9.29, 22.121], [0.914, 4.357, 23.936], [4.426, 8.177, 22.408], [6.171, 6.77, 21.922], [0.695, 2.637, 20.153], [8.469, 4.65, 16.155], [7.93, 1.55, 23.873], [6.186, 1.436, 19.852], [4.422, 4.361, 23.935], [0.92, 1.548, 23.879], [4.42, 2.926, 22.41], [7.888, 1.552, 16.141], [0.926, 8.174, 22.415], [9.71, 6.461, 19.846], [7.918, 4.36, 23.932], [6.115, 5.228, 18.056], [7.803, 7.933, 20.25], [4.817, 10.566, 20.224], [10.107, 4.415, 10.778], [9.668, 5.509, 23.51], [7.912, 5.465, 19.744], [6.154, 6.571, 19.714], [2.664, 1.513, 21.925], [4.606, 3.912, 18.539], [2.258, 7.464, 18.031], [8.011, 4.225, 18.054], [2.668, 5.508, 23.51], [9.477, 1.539, 19.85], [6.17, 4.041, 22.115], [0.857, 9.015, 18.546], [4.418, 6.8, 23.876], [0.916, 2.923, 22.408], [4.432, 9.609, 23.936], [7.941, 9.201, 18.633], [0.961, 7.896, 20.276], [6.171, 5.51, 23.504], [7.925, 9.609, 23.934], [6.176, 9.293, 22.113], [4.364, 9.394, 18.872], [6.12, 10.654, 17.936], [9.669, 6.769, 21.929], [2.634, 6.368, 19.795], [4.146, 2.025, 17.56], [9.679, 10.762, 23.506], [9.679, 9.291, 22.121], [4.735, 2.857, 20.186], [0.87, 9.226, 16.566], [6.224, 3.183, 12.364], [0.93, 9.606, 23.942], [6.06, 8.125, 18.242], [1.7, 7.45, 15.885], [0.861, 3.789, 18.559], [7.921, 2.925, 22.404], [6.179, 10.758, 23.505], [9.578, 7.908, 18.445], [2.705, 4.576, 18.294], [6.173, 1.517, 21.922], [7.917, 6.802, 23.882], [7.926, 8.176, 22.409], [4.422, 1.55, 23.878], [2.667, 4.037, 22.124], [9.674, 1.516, 21.918], [2.662, 6.765, 21.926], [7.853, 10.69, 19.959], [0.186, 2.27, 14.763], [9.499, 2.63, 18.072], [4.261, 7.887, 20.175], [0.92, 6.798, 23.887], [2.677, 10.759, 23.51], [7.92, 2.754, 20.256], [9.668, 4.044, 22.116], [3.719, 7.534, 15.518], [9.666, 7.203, 15.611], [8.55, 8.455, 15.202], [2.409, 10.358, 18.925], [1.386, 1.891, 17.281], [9.842, 0.996, 16.278], [8.362, 4.593, 11.826], [5.584, 10.954, 15.227], [6.991, 7.948, 14.626], [4.891, 2.171, 14.014], [1.123, 2.609, 12.2], [6.175, 1.529, 16.688], [5.629, 3.015, 15.653], [9.737, 5.444, 15.266], [3.679, 9.97, 16.844], [4.451, 5.438, 19.952], [8.143, 9.424, 16.592], [6.494, 2.687, 18.11], [2.805, 0.916, 17.504], [9.887, 5.126, 18.262], [5.33, 8.752, 15.761], [9.912, 10.495, 18.551], [0.961, 5.304, 20.08], [9.291, 5.278, 13.572]]}, "run_times": ["melt and quench of 2 cells with the learned potential PET-MAD, 64 runs (168 atoms): 2,917 to 5,629 s each on 4 vCPUs (AMD EPYC, Intel Xeon).", "r²SCAN relaxation, 128 runs (168 atoms): 474 to 12,619 s each on 16 vCPUs (AMD EPYC, Intel Xeon).", "HSE06 single point, 4 runs (168 atoms): 518 to 1,249 s each on 16 vCPUs (AMD EPYC, Intel Xeon)."]}